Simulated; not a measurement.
{"formula": "Y3Al5O12", "space_group": "Ia-3d", "property": "core-level shift in X-ray photoemission", "of": {"line": "Y 3d", "reference": "yttrium, in space group 194"}, "method": {"name": "r²SCAN without spin–orbit coupling, with a core electron taken out of one atom in a supercell of 80 atoms, and the valence electrons relaxed (ΔSCF). Our own script subtracts the reference crystal's result", "program": "VASP 6.6.1, with our DFT code and pydefect 0.10.1 for a charged supercell's images", "known_error": "In our tests on 16 lines of oxides with a gap, 11 shifts were 0.4 to 1.5 eV above the measured ones, by 1.1 on average, and the others, which were Ti's and those of the narrow-gap Bi₂O₂Se, were up to 0.8 below them."}, "notes": ["The hole leaves the supercell charged. The screening part includes a correction of +0.64 eV for its periodic images, with the electrons' permittivity of 3.4 that our DFT code gives in r²SCAN.", "Counted from the valence band's top, as the known error's measurements of such crystals are too, a shift tells as much of that top as of the atom's charge. Counted from the Fermi level, as most spectra are, the line would lie higher by up to that top's real distance from the conduction band. The top is r²SCAN's, whose error differs between kinds of state, so a small shift between two crystals with unlike tops may be the functional's.", "A positive shift is a higher binding energy than the reference's. The initial-state part is from the level's depth in the ground state, and the screening part is positive where the hole is screened less well than in the reference. Satellites, vibrations and surfaces are left out.", "The level's depth is from the crystal's own cell, and the screening part from two runs of the supercell with the same settings, with the hole and without. There the hole's atom is a species of its own, and the others may have softer PAW files.", "The reference was calculated at its measured structure.", "The remaining notes are on the crystal's structure and ground state.", "The gap in r²SCAN is typically 20 to 30% too narrow, by our tests."], "values": {"binding_energy_from_the_valence_band_top_eV": 154.82, "binding_energy_shift_eV": -0.98, "initial_state_part_eV": -3.56, "screening_part_eV": 2.57, "counted_from": "the valence band's top", "reference_counted_from": "the Fermi level"}, "structure": {"cell": {"a": 12.01}, "sites": [["Y", "24c", 0.125, 0, 0.25], ["Al", "16a", 0, 0, 0], ["Al", "24d", 0.375, 0, 0.25], ["O", "96h", 0.0307, 0.0504, 0.6489]], "relaxed_in": "r²SCAN", "starting_structure": "a measured one from the Crystallography Open Database"}, "ground_state": {"method": "r²SCAN", "program": "our DFT code", "energy_above_hull_meV_per_atom": 0, "magnetic_order": "none"}, "run_times": {"this_property": ["Our DFT code, r²SCAN DFPT permittivity and Born charges with their ground state (80 atoms, 3×3×3 k-mesh, 3×3×3 k-mesh for the density and further k-points of its own for the field's response): 47 s on 16 vCPUs (AMD EPYC).", "pydefect, image-charge correction: 2 s on 4 vCPUs (AMD EPYC).", "Its runs, timed or not, include those on its reference."]}}